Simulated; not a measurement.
{"formula": "TiCrCo", "space_group": "Amm2", "property": "band gap", "method": {"name": "HSE06, without phonons or spin–orbit coupling", "program": "dft", "known_error": "In our tests HSE06 closed several narrow gaps, of up to 0.3 eV, and an optical one of 0.75 eV. A zero can also be false where the real crystal has a lower symmetry."}, "notes": ["The remaining notes are on the crystal's structure and ground state.", "r²SCAN puts the magnetic metals Cr, Fe and Co too low in energy beside many of their compounds, so one that has been made can seem unstable, most of all where that element is among its competing phases.", "r²SCAN can give a metal moments that are too large, or that the real one lacks, and can choose the wrong order."], "caution": "Some of these results are doubtful; see the notes after them.", "values": {"band_gap_eV": 0.0}, "structure": {"cell": {"a": 7.688, "b": 4.769, "c": 8.421}, "sites": [["Ti", "4c", 0.1894, 0, 0], ["Ti", "4c", 0.3132, 0, 0.3303], ["Cr", "4c", 0.2535, 0, 0.6669], ["Cr", "4d", 0, 0.2443, 0.2503], ["Co", "2a", 0, 0, 0.4912], ["Co", "2b", 0.5, 0, 0.8367], ["Co", "4e", 0.5, 0.2434, 0.0797]], "relaxed_in": "r²SCAN", "starting_structure": "a guess, made by putting other elements into another crystal's structure, and relaxing or resizing it with learned potentials"}, "ground_state": {"method": "r²SCAN", "program": "dft", "energy_above_hull_meV_per_atom": 225, "band_gap_eV": 0.0, "magnetic_order": "ferrimagnetic", "kind_of_order_is_decided_in_this_method": false}, "notes_on_the_results": {"notes": ["Neither spin has a gap at the Fermi level in HSE06.", "The moments change markedly in HSE06: one on Cr is 2.41 μB, against 1.30 μB in r²SCAN.", "In a metal a hybrid usually overstates the moments of d electrons, so the larger moment needn't be the right one.", "The remaining notes are on the crystal's structure and ground state.", "The magnetic order is undecided, since the lowest states are too close to rank with confidence."]}, "run_times": {"this_property": ["HSE06 single point with band energies (12 atoms, 108 k-points, bands at 14 k-points, spin-polarised): 2.9 min on 16 vCPUs (AMD EPYC).", "HSE06 single point (12 atoms, 108 k-points, spin-polarised): 12 min on 16 vCPUs (AMD EPYC).", "Together these used 3.9 vCPU-hours."]}}